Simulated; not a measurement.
{"formula": "BiScWO6", "space_group": "P-31c", "property": "dielectric response", "method": {"name": "r²SCAN perturbation theory, at 0 K", "program": "dft", "known_error": "In our tests of r²SCAN on salts of Pb or Bi, without spin–orbit coupling, no electronic permittivity under 10 was compared with a measurement."}, "notes": ["The indices and the reflectance, at normal incidence, hold well below the gap and above the vibrations, and the polarisability is by Clausius and Mossotti's relation. A single permittivity is a mean over directions, and the single index and the reflectance follow from the mean electronic permittivity. The principal indices are listed lowest first, and the birefringence is their spread.", "Tensors have x along a and y in the plane of a and b, and a Born tensor is that of the atom at its site's listed position, with a row for each direction of the field.", "The listed frequencies are harmonic, at Γ and transverse, with each degenerate set given once, and a negative one is imaginary. Stability away from Γ wasn't calculated.", "The remaining notes are on the crystal's structure and ground state.", "The gap in r²SCAN is typically 20 to 30% too narrow, by our tests.", "With spin–orbit coupling a gap in r²SCAN is usually too narrow, so it needn't be nearer the real one than the gap without."], "values": {"static_permittivity": null, "electronic_permittivity": 5.84, "ionic_permittivity": null, "refractive_index": 2.42, "principal_refractive_indices": [2.386, 2.432, 2.432], "birefringence": 0.047, "reflectance_below_the_gap": 0.172, "electronic_polarisability_Å3_per_formula_unit": 17.6, "static_permittivity_tensor": null, "electronic_permittivity_tensor": [[5.92, 0, 0], [0, 5.92, 0], [0, 0, 5.69]], "born_charges_e": [{"site": "Bi", "mean": 5.59, "tensor": [[5.29, -0.75, 0], [0.75, 5.29, 0], [0, 0, 6.2]]}, {"site": "Sc", "mean": 3.79, "tensor": [[4.53, 0, 0], [0, 4.53, 0], [0, 0, 2.32]]}, {"site": "W", "mean": 8.76, "tensor": [[9.23, 0, 0], [0, 9.23, 0], [0, 0, 7.83]]}, {"site": "O", "mean": -3.02, "tensor": [[-2.72, -0.5, 0.19], [-0.59, -3.63, -1.98], [0.08, -1.95, -2.72]]}], "infrared_active_frequencies_cm-1": [-80, 32, 81, 106, 171, 186, 260, 314, 341, 411, 452, 484, 505, 533], "permittivity_that_each_adds": null, "other_optical_frequencies_cm-1": [91, 96, 139, 143, 217, 285, 287, 300, 336, 354, 411, 458, 465, 570, 584, 586, 612, 708, 782, 787], "highest_polar_longitudinal_frequency_cm-1": 717}, "structure": {"cell": {"a": 5.317, "c": 9.769}, "sites": [["Bi", "2b", 0, 0, 0], ["Sc", "2c", "1/3", "2/3", 0.25], ["W", "2d", "2/3", "1/3", 0.25], ["O", "12i", 0.0239, 0.377, 0.6402]], "relaxed_in": "r²SCAN", "starting_structure": "a calculated one from the Alexandria database"}, "ground_state": {"method": "r²SCAN", "program": "dft", "energy_above_hull_meV_per_atom": 41, "magnetic_order": "none"}, "notes_on_the_results": {"notes": ["The static permittivity is too unsure to count as a result. A vibration at Γ is imaginary, at 80i cm⁻¹, so in r²SCAN the crystal would distort, unless zero-point motion or heat holds it. The ions' response holds only at a minimum. Moving the atoms along the vibration at 80i cm⁻¹ would lower the space group to P31c. From the electrons and the real vibrations alone, the static permittivity would be 311 in the plane of a and b and 17.5 along c, with a mean of 213. That leaves out a polar vibration that came out imaginary or at zero, so a real crystal's value may be far higher for a field along that vibration's dipole.", "The lowest optical vibration's kinetic energy is 40% Sc, 37% O and 19% Bi, and the highest one's 100% O.", "The structure's symmetry forbids piezoelectricity."]}, "run_times": {"this_property": ["r²SCAN DFPT Γ-point phonons, permittivity and Born charges with their ground state (18 atoms, 75 k-points, further k-points of its own for the field's response): 39 s on 16 vCPUs (AMD EPYC)."]}}